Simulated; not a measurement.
{"formula": "Ba6Si2O", "space_group": "P2_1/c", "property": "band gap", "method": {"name": "HSE06, without phonons or spin–orbit coupling, but for the values that name the coupling", "program": "dft"}, "notes": ["The change that spin–orbit coupling makes to the gap is from HSE06 made self-consistent with it.", "Coordinates of k are in the reciprocal axes of the conventional cell."], "structure": {"cell": {"a": 7.584, "b": 8.145, "c": 13.327, "beta": 124.56}, "sites": [["Ba", "4e", 0.1269, 0.1999, 0.4437], ["Ba", "4e", 0.2406, 0.6788, 0.4472], ["Ba", "4e", 0.3412, 0.0317, 0.2386], ["Si", "4e", 0.2249, 0.0735, 0.7498], ["O", "2a", 0, 0, 0]], "relaxed_in": "r²SCAN", "starting_structure": "a calculated one from the Alexandria database"}, "values": {"band_gap_eV": 0.33, "gap_type": "direct", "valence_top_at": "zone-boundary point k = (0.5, 0, 0)", "conduction_bottom_at": "zone-boundary point k = (0.5, 0, 0)", "least_direct_gap_eV": 0.33, "band_gap_with_spin_orbit_eV": 0.32, "least_direct_gap_with_spin_orbit_eV": 0.32}, "ground_state": {"method": "r²SCAN", "program": "dft", "energy_above_hull_meV_per_atom": null, "band_gap_eV": 0.15, "magnetic_order": "none"}, "notes_on_the_results": {"on_the_method": {"known_error": "In our tests on 27 semiconductors to which it gave under 1 eV, HSE06 missed the measured gap by 0.2 eV on average."}}, "run_times": {"this_property": ["HSE06 single point with band energies, 3 runs (18 atoms, 18 k-points): from 30 s (bands at 8 k-points) to 35 s (bands at 7 k-points) on 32 vCPUs (AMD EPYC), summing to 98 s.", "HSE06 single point with band energies, 3 runs (18 atoms, 8 k-points): from 37 s (bands at 6 k-points) to 48 s (bands at 5 k-points) on 16 vCPUs (AMD EPYC), summing to 2.0 min.", "r²SCAN+SOC single point with band energies (18 atoms, 24 k-points, with a search for the band edges over many further k-points): 43 s on 16 vCPUs (AMD EPYC).", "HSE06+SOC single point with band energies, 3 runs (18 atoms, 8 k-points): from 1.9 min (bands at 1 k-point) to 2.7 min (bands at 5 k-points) on 32 vCPUs (AMD EPYC), summing to 7.1 min.", "Together these used 5.4 vCPU-hours."]}}